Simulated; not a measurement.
{"formula": "NaBeGaCl4", "space_group": "P2_1/m", "property": "Bader charges", "method": {"name": "r²SCAN, with Bader's analysis of the density", "program": "our DFT code", "known_error": "In our tests on over 100 crystals, our DFT code's and VASP's mean charges of an element differed by 0.01 e in the median, and by about 0.3 e at most, in perchlorates, where our DFT code's match a calculation with all the electrons."}, "notes": ["A Bader charge is not an oxidation state: in a salt it's usually smaller, and in an alloy it also counts how the atoms share the space.", "Our own script averages the atoms' charges, and gives any maximum of the density on a bond between two like atoms of a non-metal or metalloid to those atoms.", "The remaining notes are on the crystal's structure and ground state.", "The gap of a halide in r²SCAN is typically 25 to 35% too narrow, by our tests."], "values": {"mean_charges_e": {"Na": 0.9, "Be": 1.72, "Ga": 0.79, "Cl": -0.85}, "mean_basin_volumes_Å3": {"Na": 9.7, "Be": 1.8, "Ga": 25.1, "Cl": 32.2}}, "structure": {"cell": {"a": 6.487, "b": 6.649, "c": 8.107, "beta": 108.09}, "sites": [["Na", "2e", 0.2291, 0.25, 0.0636], ["Be", "2e", 0.7727, 0.25, 0.1872], ["Ga", "2e", 0.2578, 0.25, 0.5989], ["Cl", "2e", 0.5957, 0.25, 0.3501], ["Cl", "2e", 0.5859, 0.25, 0.9337], ["Cl", "4f", 0.0262, 0.5065, 0.77]], "relaxed_in": "r²SCAN", "starting_structure": "a calculated one from the Alexandria database"}, "ground_state": {"method": "r²SCAN", "program": "our DFT code", "energy_above_hull_meV_per_atom": 73, "magnetic_order": "none"}, "run_times": {"this_property": ["Our DFT code, r²SCAN single point with Bader charges (14 atoms, 120 k-points): 14 s on 4 vCPUs (AMD EPYC)."]}}